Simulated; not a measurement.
{"formula": "Pt3GeSi2", "space_group": "P2_1/m", "property": "band gap", "method": {"name": "HSE06, without phonons or spin–orbit coupling", "program": "dft", "known_error": "In our tests HSE06 closed several narrow gaps, of up to 0.3 eV, and an optical one of 0.75 eV. A zero can also be false where the real crystal has a lower symmetry."}, "values": {"band_gap_eV": 0.0, "band_gap_with_spin_orbit_eV": null}, "structure": {"cell": {"a": 6.007, "b": 3.475, "c": 9.058, "beta": 101.14}, "sites": [["Pt", "2e", 0.0942, 0.25, 0.1507], ["Pt", "2e", 0.309, 0.25, 0.8266], ["Pt", "2e", 0.3182, 0.25, 0.505], ["Ge", "2e", 0.9537, 0.25, 0.6228], ["Si", "2e", 0.4938, 0.25, 0.2861], ["Si", "2e", 0.701, 0.25, 0.9633]], "relaxed_in": "r²SCAN", "starting_structure": "a calculated one from the Alexandria database"}, "ground_state": {"method": "r²SCAN", "program": "dft", "energy_above_hull_meV_per_atom": 84, "band_gap_eV": 0.0, "band_gap_with_spin_orbit_eV": 0.0, "magnetic_order": "none"}, "notes_on_the_results": {"notes": ["HSE06 with spin–orbit coupling wasn't run, since so plain a metal would have no gap with it either."]}, "run_times": {"this_property": ["HSE06 single point with band energies (12 atoms, 80 k-points, bands at 9 k-points): 18 s on 16 vCPUs (AMD EPYC)."]}}